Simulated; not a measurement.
{"formula": "Ti4Co8Ga3Ge", "space_group": "R-3m", "property": "orbital make-up of the electronic states", "method": {"name": "r²SCAN, with Löwdin's projections of the states", "program": "our DFT code", "known_error": "In our tests on 61 crystals, our DFT code and VASP agreed within 0.05 eV on a centre and 1 point on a share nine times in ten, but another choice of orbitals often changes a share by 10 to 60% of itself, and typically moves a centre by 0.1 eV, or by 0.3 for an early metal's d and 0.7 for a metal's p."}, "notes": ["Our DFT code projects the states on free atoms' orbitals, made orthogonal by Löwdin's method, and our own script averages over energy, so counts and shares are approximate.", "A shell's centre is the mean energy of the middle 80% of its filled states, over all its element's atoms, and its marks are the means around their 10% and 90% points. Its count includes its share of the bonds, so a formally empty shell has one too.", "Energies are from the Fermi level, and states are counted down to −12 eV, or −17 for Ti 3d, Ga 4s, Ga 4p, Ge 4s and Ge 4p. A shell may have gaps between its marks, so its centre is a mean and needn't be a level. Weight in a distant band can pull a mark far out, and the centre too.", "Densities of states are of both spins, and are converged to about 5%, except beside narrow peaks and in dips. Those at the Fermi level are averaged over about 0.1 eV, so beside a steep edge they take in its tail.", "The rest of the states lies in shells that aren't named, such as most elements' outer s, or in no orbital, as between the atoms. Most metals' empty p shells aren't projected on, so their neighbours' counts and shares take in part of that weight.", "The remaining notes are on the crystal's structure and ground state.", "r²SCAN puts the magnetic metals Cr, Fe and Co too low in energy beside many of their compounds, so one that has been made can seem unstable, most of all where that element is among its competing phases.", "r²SCAN can give a metal moments that are too large, or that the real one lacks, and can choose the wrong order."], "caution": "The crystal's structure or ground state is in some doubt; see the notes after the results.", "structure": {"cell": {"a": 4.109, "c": 40.256}, "sites": [["Ti", "6c", 0, 0, 0.1245], ["Ti", "6c", 0, 0, 0.3749], ["Co", "6c", 0, 0, 0.0625], ["Co", "6c", 0, 0, 0.1871], ["Co", "6c", 0, 0, 0.3126], ["Co", "6c", 0, 0, 0.438], ["Ga", "3a", 0, 0, 0], ["Ga", "6c", 0, 0, 0.2501], ["Ge", "3b", 0, 0, 0.5]], "relaxed_in": "r²SCAN", "starting_structure": "a guess, made by putting other elements into another crystal's structure, and relaxing or resizing it with learned potentials"}, "values": {"filled_shells": {"Ti 3d": {"electrons_per_atom": 3.0, "centre_eV": -2.5, "lower_mark_eV": -5.3, "upper_mark_eV": -0.9}, "Co 3d": {"electrons_per_atom": 7.9, "centre_eV": -2.24, "lower_mark_eV": -3.9, "upper_mark_eV": -1.0}, "Ga 4s": {"electrons_per_atom": 1.2, "centre_eV": -7.76, "lower_mark_eV": -9.2, "upper_mark_eV": -3.8}, "Ga 4p": {"electrons_per_atom": 2.8, "centre_eV": -3.62, "lower_mark_eV": -5.9, "upper_mark_eV": -1.1}, "Ge 4s": {"electrons_per_atom": 1.4, "centre_eV": -10.2, "lower_mark_eV": -11.3, "upper_mark_eV": -5.8}, "Ge 4p": {"electrons_per_atom": 3.3, "centre_eV": -4.5, "lower_mark_eV": -6.3, "upper_mark_eV": -1.5}}, "states_at_the_fermi_level_per_eV_per_atom": 0.32, "mean_states_per_eV_per_atom_in_ranges_from_the_fermi_level": {"−1.5 to 0 eV": 0.87, "−0.3 to 0 eV": 0.31, "0 to 0.3 eV": 0.31, "0 to 1.5 eV": 0.61}, "shares_at_the_fermi_level_percent": {"Co 3d": 51, "Ti 3d": 26, "Ga 4p": 12, "Ge 4p": 3, "Ga 4s": 1, "the rest": 8}, "states_at_the_fermi_level_per_eV_per_atom_of_its_element": {"Ti 3d": 0.33, "Co 3d": 0.33, "Ga 4s": 0.013, "Ga 4p": 0.2, "Ge 4s": 0.011, "Ge 4p": 0.15}}, "ground_state": {"method": "r²SCAN", "program": "our DFT code", "energy_above_hull_meV_per_atom": 10, "magnetic_order": "antiferromagnetic", "kind_of_order_is_decided_in_this_method": false}, "notes_on_the_results": {"notes": ["Within 1.5 eV of the Fermi level the density of states, per eV and atom and averaged over about 0.1 eV, is highest (1.85) at the lower end of that range. Within 1.5 eV of the Fermi level it is lowest (0.18) at +0.95 eV.", "The remaining notes are on the crystal's structure and ground state.", "The magnetic order is undecided, since the lowest states are too close to rank with confidence.", "In its magnetic order, a distortion strains the crystal by up to 1.2% and shifts atoms by up to 0.02 Å, which is averaged out in the structure that is given."]}, "run_times": {"this_property": ["Our DFT code, r²SCAN single point with density of states (64 atoms, 81 k-points, 400-point k-mesh for the density of states, spin-polarised): 24 min on 16 vCPUs (AMD EPYC)."]}}